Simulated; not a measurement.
{"formula": "ZnAl2Se4", "space_group": "I-4", "property": "surface energy and band edges", "of": {"face": "(1 0 1)", "terminations": ["Se, with Al at 0.66 Å beneath it as cut", "Zn, with Se at 0.65 Å beneath it as cut"]}, "method": {"name": "r²SCAN on a slab", "program": "dft"}, "notes": ["The cut breaks 5.9 Zn–Se (2.47 Å) and 2.9 Al–Se (2.40 Å) bonds per nm², for the two new faces together.", "The slab's two sides differ, so its energy and stress are their means, and any pair of numbers is in the order of the terminations.", "The slab is bare and stoichiometric. A learned potential (PET-OMat) chose its cut.", "The remaining notes are on the crystal's structure and ground state.", "The gap in r²SCAN is typically 20 to 30% too narrow, by our tests."], "caution": "Some of these results are doubtful; see the notes after them.", "values": {"mean_surface_energy_J_per_m2": null, "ionisation_energy_eV": null, "electron_affinity_eV": null}, "structure": {"cell": {"a": 5.571, "c": 10.909}, "sites": [["Zn", "2a", 0, 0, 0], ["Al", "2b", 0, 0, 0.5], ["Al", "2c", 0, 0.5, 0.25], ["Se", "8g", 0.2385, 0.2511, 0.6313]], "relaxed_in": "r²SCAN", "starting_structure": "a measured one from the Crystallography Open Database", "slab": {"atoms": 35, "thickness_A": 24.8, "surface_cell": {"a": 5.57, "b": 6.73, "gamma": 114.5}}}, "ground_state": {"method": "r²SCAN", "program": "dft", "energy_above_hull_meV_per_atom": 0, "magnetic_order": "none"}, "notes_on_the_results": {"notes": ["As cut, the slab has an electric field inside, from a polar cut or from charge that passes between its sides, and it wasn't relaxed. Another termination of this face needn't have one. Such a field tilts a slab's levels, and makes its energy depend on its thickness. So its figures are unreliable, and none is given as a value.", "The remaining notes are on the crystal's structure and ground state.", "Only estimates put some other structures of this formula higher, so one may still be lower. They rest partly on a stored DFT result in the DFT code's r²SCAN+rVV10, shifted by a fit to the scale of the DFT code's r²SCAN, and partly on a structure that a learned potential relaxed, and DFT didn't."], "on_the_method": {"known_error": "None applies, since it gives no value."}}, "run_times": {"this_property": ["The learned potential PET-OMat, first guess at the structure, which DFT may not use (7 atoms): 9 s on 4 vCPUs (AMD EPYC).", "The learned potential PET-OMat, screening and relaxations of candidate slabs, 4 runs (at most 128 atoms): from 32 s (1 face) to 3.1 min (13 faces) on 16 vCPUs, summing to 6.0 min.", "r²SCAN single point, 22 runs: from 17 s (56 atoms, 2 k-points, cell with vacuum) to 2.6 min (42 atoms, 81 k-points, cell with vacuum) on 16 vCPUs (AMD EPYC), summing to 19 min.", "r²SCAN single point, 9 runs: from 19 s (14 atoms, 45 k-points) to 1.7 min (28 atoms, 6 k-points, cell with vacuum) on 4 vCPUs, summing to 7.0 min.", "r²SCAN relaxation in a fixed cell, 8 runs (cell with vacuum): from 31 s (28 atoms, 6 k-points, 5 steps) to 2.2 min (84 atoms, 6 k-points, 6 steps) on 16 vCPUs (AMD EPYC), summing to 9.9 min.", "r²SCAN single point with band energies, 4 runs (cell with vacuum): from 61 s (42 atoms, 8 k-points, bands at 18 k-points) to 3.4 min (84 atoms, 6 k-points, bands at 17 k-points) on 16 vCPUs (AMD EPYC), summing to 9.0 min.", "r²SCAN single point with band energies (7 atoms, 4×4×4 k-mesh, bands at 1 k-point): 19 s on 4 vCPUs (Intel Xeon).", "HSE06 single point with band energies (7 atoms, 4×4×4 k-mesh, bands at 2 k-points): 18 s on 16 vCPUs (AMD EPYC).", "HSE06 single point, 4 runs (cell with vacuum): from 12 min (56 atoms, 2 k-points) to 75 min (56 atoms, 4 k-points) on 16 vCPUs (AMD EPYC), summing to 2.2 h.", "Together these used 48 vCPU-hours.", "These runs were for 7 cuts of its faces together."]}}